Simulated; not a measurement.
{"formula": "ThVB4", "space_group": "Cmmm", "property": "electric field gradients and quadrupole couplings", "method": {"name": "r²SCAN", "program": "dft", "known_error": "In our tests on 74 crystals, none a known magnet or with a U, 83 quadrupole couplings lay typically 10% from the measured ones, but small ones can be far off, and in four salts with nearly degenerate d orbitals Fe's Mössbauer splittings were mostly 1.6 to 3 times too large."}, "notes": ["The gradients are for atoms at rest. Vzz is the tensor's principal value of largest size. A coupling is the size of eQVzz/h, for the isotope's tabulated quadrupole moment Q (Stone, IAEA, INDC(NDS)-0833, 2021). A site's number counts its element's sites in the structure's order.", "Spin–orbit coupling is left out, which can move the gradients at and beside Th. In our tests it moved some heavy elements' by next to nothing, and Bi's in Bi₂Se₃ by over half.", "We haven't compared a gradient at Th with measurement, so the known error doesn't cover it.", "The gradients are those of the magnetic state, whose order, uneven filling of the orbitals or slight distortion can give a site a gradient or an asymmetry that the structure's symmetry forbids. Where it makes a site's atoms differ, the largest is given. An NQR line leaves out the hyperfine field of that order, which would split it.", "The remaining notes are on the crystal's structure and ground state.", "r²SCAN can give a metal moments that are too large, or that the real one lacks, and can choose the wrong order."], "caution": "Some of these results are doubtful; see the notes after them.", "values": {"sites": {"Th": {"Vzz_1e21_V_per_m2": 11.1, "asymmetry": 0.5, "isotope": "229Th", "quadrupole_coupling_size_MHz": 834, "highest_NQR_line_MHz": 239}, "V": {"Vzz_1e21_V_per_m2": -1.56, "asymmetry": 0.1, "isotope": "51V", "quadrupole_coupling_size_MHz": 1.96, "highest_NQR_line_MHz": 0.419}, "B1": {"Vzz_1e21_V_per_m2": -0.19, "asymmetry": 0.78, "Vzz_axis": "along c", "isotope": "11B", "quadrupole_coupling_size_MHz": 0.184, "highest_NQR_line_MHz": 0.101}, "B2": {"Vzz_1e21_V_per_m2": 0.51, "asymmetry": 0.22, "Vzz_axis": "along c", "isotope": "11B", "quadrupole_coupling_size_MHz": 0.505, "highest_NQR_line_MHz": 0.255}, "B3": {"Vzz_1e21_V_per_m2": -0.34, "asymmetry": 0.38, "Vzz_axis": "towards a neighbouring B", "isotope": "11B", "quadrupole_coupling_size_MHz": 0.337, "highest_NQR_line_MHz": 0.172}}}, "structure": {"cell": {"a": 7.465, "b": 9.601, "c": 3.693}, "sites": [["Th", "4i", 0, 0.1976, 0], ["V", "4g", 0.3363, 0, 0], ["B", "4h", 0.1331, 0, 0.5], ["B", "4j", 0, 0.411, 0.5], ["B", "8q", 0.2208, 0.3458, 0.5]], "relaxed_in": "r²SCAN", "starting_structure": "a calculated one from the Materials Project"}, "ground_state": {"method": "r²SCAN", "program": "dft", "energy_above_hull_meV_per_atom": 0, "magnetic_order": "antiferromagnetic"}, "notes_on_the_results": {"notes": ["By Löwdin's projections, B1's p orbital along the axis of Vzz holds 0.92 electrons, and the two across it 0.81 each on average; B2's p orbital along the axis of Vzz holds 0.90 electrons, and the two across it 0.86 each on average; B3's p orbital along the axis of Vzz holds 0.85 electrons, and the two across it 0.86 each on average. These counts move charge from anions to cations, so they compare only between sites with like neighbours, and to about 0.03 electron. In our tests an imbalance of under 0.2 electron followed the gradient poorly.", "At Th and V, a coarser mesh of k-points may change the gradient by up to a quarter, or by 0.04 × 10²¹ V/m² where it is small."]}, "run_times": {"this_property": ["r²SCAN single point with electric field gradients, 2 runs (12 atoms, spin-polarised): 48 s (704 k-points) and 2.0 min (1,458 k-points) on 16 vCPUs (AMD EPYC).", "r²SCAN single point (12 atoms, 704 k-points, spin-polarised): 63 s on 16 vCPUs (AMD EPYC).", "Together these used 62 vCPU-minutes."]}}